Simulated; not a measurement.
{"formula": "PTeS3", "space_group": "P2_1/c", "property": "band gap under pressure", "method": {"name": "r²SCAN+rVV10, from cells of slightly less and more volume with the shape and atoms relaxed, at 0 K", "program": "dft", "known_error": "In our tests of r²SCAN on nine mostly stiff crystals without moments, the gap's dE/d ln V was on average 1.0 eV from the measured one and its dE/dP 7 meV per GPa, though a soft crystal's error per GPa can be many times that."}, "notes": ["Its molecules, chains or layers are only weakly bound to one another, so the modulus, and any slope per GPa, is rough.", "The slopes leave out spin–orbit coupling, which can change them.", "The remaining notes are on the crystal's structure and ground state.", "Without spin–orbit coupling, a narrow gap in r²SCAN+rVV10 of a compound of Sb, Te, Hg or Tl can be too wide as well as too narrow."], "caution": "The crystal's structure or ground state is in some doubt; see the notes after the results.", "structure": {"cell": {"a": 6.258, "b": 9.948, "c": 10.019, "beta": 121.78}, "sites": [["P", "4e", 0.0583, 0.0852, 0.4537], ["Te", "4e", 0.2136, 0.1394, 0.178], ["S", "4e", 0.0749, 0.512, 0.2726], ["S", "4e", 0.1466, 0.7513, 0.053], ["S", "4e", 0.4213, 0.1214, 0.5919]], "relaxed_in": "r²SCAN+rVV10", "starting_structure": "a calculated one from the Alexandria database"}, "values": {"gap_slope_with_pressure_meV_per_GPa": -295, "gap_slope_with_log_volume_eV": 3.41, "least_direct_gap_slope_with_log_volume_eV": 1.9, "hydrostatic_bulk_modulus_GPa": 11.5}, "ground_state": {"method": "r²SCAN+rVV10", "program": "dft", "energy_above_hull_meV_per_atom": 65, "band_gap_eV": 1.16, "band_gap_with_spin_orbit_eV": 1.19, "magnetic_order": "none"}, "notes_on_the_results": {"notes": ["With 2% less and more volume (steps of 0.02 in ln V), and the shape and atoms relaxed, the pressure changes by +0.25 and −0.21 GPa, which is a bulk modulus of 11.5 GPa. Each 1% of volume changes a by 0.53%, b by 0.53% and c by −0.05%, and the angles too.", "The r²SCAN+rVV10 gap changes by −66 meV when squeezed and by +70 meV when stretched, so dE/d ln V is 3.41 eV and dE/dP is −295.0 meV per GPa.", "The least direct gap changes by −36 meV when squeezed and by +40 meV when stretched, so its dE/d ln V is 1.90 eV and its dE/dP is −164.8 meV per GPa.", "The remaining notes are on the crystal's structure and ground state.", "The crystal's relaxation moved far from the starting structure."]}, "run_times": {"this_property": ["r²SCAN+rVV10 relaxation in a fixed cell, 9 runs (20 atoms, 72 k-points): from 15 s (1 step) to 2.1 min (9 steps) on 16 vCPUs (Intel Xeon), summing to 8.3 min.", "r²SCAN+rVV10 single point with band energies, 3 runs (20 atoms, 20 k-points, bands at 73 k-points): 17 to 20 s each on 16 vCPUs (Intel Xeon), summing to 55 s.", "Together these used 2.4 vCPU-hours."]}}